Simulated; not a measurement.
{"formula": "RhPSe", "space_group": "P2_13", "property": "vacancy", "of": {"defect": "P vacancy", "ends_as": "Se on P's site beside a vacancy of Se", "charge": 0}, "method": {"name": "r²SCAN supercell, relaxed in a fixed cell", "program": "dft", "known_error": "In 25 pure metals the vacancy's energy was 0.3 eV from the measured one on average and up to 1.1 eV off, and five vacancies other than O's in compounds with a gap were 0.2 to 1.1 eV too low; no alloy or metallic compound was checked, and of magnetic compounds only two oxides, whose O vacancies were 0.3 and 0.9 eV too high."}, "notes": ["It is in a supercell of 72 atoms that repeats every 10.1 Å.", "In the compound the chemical potential of P is at most its element's, and wherever it is lower, the vacancy costs less by as much.", "Only the neutral defect was calculated, though in a crystal with a gap a charged one may cost less.", "The remaining notes are on the crystal's structure and ground state.", "A real form can lie above another if it is made at high pressure or temperature. DFT can also misrank two forms, as r²SCAN puts rutile above anatase, and hcp Co above bcc.", "The gap in r²SCAN is typically 20 to 30% too narrow, by our tests."], "values": {"formation_energy_with_its_atom_put_in_its_element_eV": 3.0, "the_same_with_no_atom_moved_eV": 3.88, "element_as": "black P (space group Cmce; measured enthalpies usually start from red P or else from white P, which lies higher)", "change_of_net_moment_muB": null}, "structure": {"cell": {"a": 5.826}, "sites": [["Rh", "4a", 0.0138, 0.0138, 0.0138], ["P", "4a", 0.6135, 0.6135, 0.6135], ["Se", "4a", 0.3847, 0.3847, 0.3847]], "relaxed_in": "r²SCAN", "starting_structure": "a calculated one from the Materials Project"}, "ground_state": {"method": "r²SCAN", "program": "dft", "energy_above_hull_meV_per_atom": 20, "magnetic_order": "none"}, "notes_on_the_results": {"notes": ["Relaxing moves the nearest atoms: 1 Se by 1.92 Å inwards; 3 Rh by 0.06 Å outwards. One Se atom moves into the empty site and leaves its own, so the defect is an antisite beside a vacancy of Se. The distances that shorten by 0.4 Å or more, to under 3.6 Å, are 3 Rh–Se from 3.63 to 2.53 Å.", "It has no moment in this cell, where both spins share an odd number of electrons equally, though a lone vacancy would have at least one unpaired. The crystal's gap in r²SCAN is 1.37 eV, and the vacancy leaves 1.0 electrons in it, about 0.8 eV above the valence band, and 1.0 empty states in it, about 0.8 eV above the valence band. Further empty levels lie down to about 0.2 eV under the conduction band.", "A learned potential (PET-OMat) gave DFT its first guess. It also pushed the atoms around this vacancy to look for other minima, and the lowest that it reached in that way led DFT to the form that counts. Such a search can miss a still lower one. Also relaxed: the same site from its first guess, 0.45 eV higher (its largest move is Se's 0.30 Å and its highest filled level lies about 0.6 eV above the valence band).", "The remaining notes are on the crystal's structure and ground state.", "The crystal lies 20 meV per atom above another structure of this formula, one from Alexandria in space group Pca2_1."]}, "run_times": {"this_property": ["The learned potential PET-OMat, relaxations of a supercell with a vacancy (71 atoms, 1 defect position): 32 s on 16 vCPUs (AMD EPYC).", "r²SCAN relaxation in a fixed cell, 6 runs (9 k-points): from 62 s (71 atoms, 5 steps) to 3.2 min (71 atoms, spin-polarised, 4 steps) on 16 vCPUs (Intel Xeon), summing to 11 min.", "r²SCAN single point, 8 runs (71 atoms): from 41 s (16 k-points) to 1.9 min (9 k-points, spin-polarised) on 16 vCPUs (Intel Xeon), summing to 11 min.", "r²SCAN single point, 2 runs (12 atoms): 13 s (54 k-points) and 25 s (96 k-points) on 4 vCPUs (Intel Xeon).", "Together these used 5.8 vCPU-hours.", "Its runs, timed or not, include those on the perfect crystal, but not any shared ones behind its element's energy."]}}